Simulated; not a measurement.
{"property": "how strain changes a point defect's energies", "host": "B2 NiAl", "formula": "NiAl", "defect": "Fe on a site of Ni", "symbol": "Fe_Ni", "method": "Plane-wave PAW DFT, in a supercell of 128 sites with 6×6×6 k-points, Methfessel–Paxton smearing of 0.2 eV and the defect's own symmetry, at 0 K and without vibrations, dispersion or spin–orbit coupling. It started on that site and was rattled and relaxed, and no other site was searched. PBEsol relaxed the atoms to 0.005 eV/Å without strain, and to 0.01 at each strain of the series. r²SCAN and RPBE each moved the atoms again, without strain. Each method has its own lattice and elastic constants, and its cutoff's middle is 390 eV in PBEsol, 570 eV in r²SCAN and 390 eV in RPBE. Each relaxed cell was searched for lower electronic states of that symmetry. A strained one starts from the unstrained structure and magnetic order, so another form may come lower under strain. Dipoles come from the stress less the perfect supercell's, averaged over the defect's own symmetry.", "known_error": "On about 4×4×4 k-points the main method (PBEsol, or RPBE in Fe, Co and Ni) missed 63 measured volumes of solutes and vacancies in elemental metals by just over 25% of their mean size on average, with every clear sign right, which narrowly fails a mark that was set beforehand. It was worst in iron and for both vacancies that were checked, whose contractions came out about twice the measured ones. No compound was checked. The series' departures from straight lines depend on the k-mesh, and are unsure.", "definitions": "Strain and stress are positive in tension. The conventional cell's a lies along x and its b in the plane of x and y, and tensors are listed as xx, yy, zz, yz, xz and xy. The elastic dipole is minus the formation energy's slope in the strain, with the atoms' chemical potentials fixed. The relaxation volume is that energy's slope in the pressure, where 1 Å³ is 6.24 meV/GPa. It's the crystal's change of volume at a fixed number of sites. An atom's listed neighbours are only its nearest, and may leave out bonds that are over about a tenth longer. Under biaxial strain the crystal is a film on the named plane with a free face, and under uniaxial stress a bar along the named direction with free sides, both by linear elasticity.", "notes": [], "host_crystal": {"space_group": "Pm-3m", "a_b_c_Å": {"PBEsol": [2.862, 2.862, 2.862], "r²SCAN": [2.864, 2.864, 2.864], "RPBE": [2.916, 2.916, 2.916]}, "volume_per_atom_Å3": {"PBEsol": 11.72, "r²SCAN": 11.74, "RPBE": 12.4}, "bulk_modulus_GPa": {"PBEsol": 173, "r²SCAN": 176, "RPBE": 149}, "elastic_constants_in_PBEsol_GPa": {"C11": 225, "C12": 147, "C44": 128}}, "structure_in_PBEsol": {"point_group_within_0.04_Å": "m-3m", "in_words": "One Fe has 8 Al at 2.46 Å, and lies on a site of Ni, which in the perfect crystal has 8 neighbours at a mean 2.48 Å.", "nearest_atoms_Å": ["Fe 0.00 0.00 0.00", "Al 1.42 1.42 1.42", "Al -1.42 1.42 1.42", "Al -1.42 -1.42 1.42", "Al 1.42 1.42 -1.42", "Al -1.42 1.42 -1.42", "Al 1.42 -1.42 1.42", "Al -1.42 -1.42 -1.42", "Al 1.42 -1.42 -1.42"]}, "change_in_the_cell's_moment_μB": {"PBEsol": 0.0, "r²SCAN": 2.0, "RPBE": 1.2}, "guest's_moment_μB": {"PBEsol": 0.0, "r²SCAN": 1.5, "RPBE": 1.0}, "Bader_charges_and_volumes_in_PBEsol": "Fe -1.97 e and 18.0 Å³; the perfect host's Al +1.74 e and 6.2 Å³; the perfect host's Ni -1.74 e and 17.2 Å³", "elastic_dipole_eV": {"PBEsol": [-0.7, -0.7, -0.7, 0.0, 0.0, 0.0], "r²SCAN": [0.8, 0.8, 0.8, 0.0, 0.0, 0.0], "RPBE": [-0.1, -0.1, -0.1, 0.0, 0.0, 0.0]}, "relaxation_volume_Å3": {"PBEsol": -0.6, "r²SCAN": 0.8, "RPBE": -0.1}, "slopes_of_the_formation_energy": {"meV_per_%_of_biaxial_strain": {"(0 0 1)": {"PBEsol": 5, "r²SCAN": -6, "RPBE": 1}}, "meV_per_%_of_strain_under_uniaxial_stress": {"[1 0 0]": {"PBEsol": 1, "r²SCAN": -2, "RPBE": 0}}}, "agreement_of_the_methods": "Each of the defect's volumes and slopes has 3 methods. Of the 1 that aren't close to zero, they differ on the sign of 1 (the volume of the defect), and their range is a median 181% of the largest size.", "series_in_PBEsol": {"hydrostatic_pressure": {"volume_change_%": [-1.5, 0.0, 1.5], "pressure_GPa": [2.68, 0.0, -2.5], "defect": {"change_in_formation_energy_meV": [-10, 0, 10], "mean_distance_from_Fe_to_its_8_nearest_Al_Å": [2.45, 2.462, 2.475]}}, "biaxial_strain_on_(0 0 1)": {"strain_%": [-2.0, -1.0, 0.0, 1.0, 2.0], "stress_GPa": [-3.42, -1.75, 0.0, 1.86, 3.87], "volume_change_per_unit_strain": 0.69, "defect": {"change_in_formation_energy_meV": [-4, -2, 0, 4, 4], "mean_distance_from_Fe_to_its_8_nearest_Al_Å": [2.452, 2.457, 2.462, 2.468, 2.474]}}, "uniaxial_stress_along_[1 0 0]": {"strain_%": [-1.0, 0.0, 1.0], "stress_GPa": [-1.16, 0.0, 1.02], "volume_change_per_unit_strain": 0.21, "defect": {"change_in_formation_energy_meV": [-1, 0, 2], "mean_distance_from_Fe_to_its_8_nearest_Al_Å": [2.461, 2.462, 2.464]}}}, "run_times": ["PBEsol relaxation, in the DFT code (128 atoms): 46 s on 32 vCPUs (AMD EPYC).", "PBEsol relaxation and search for lower states of the perfect supercell, in the DFT code (128 atoms): 56 s on 32 vCPUs (AMD EPYC).", "PBEsol relaxation and search for lower states, in the DFT code (128 atoms): 305 s on 32 vCPUs (Intel Xeon).", "PBEsol relaxations and searches for lower states under strain of the perfect supercell, in the DFT code, 3 runs (128 atoms): 116 to 393 s each on 32 vCPUs (AMD EPYC).", "PBEsol relaxations and searches for lower states under strain, in the DFT code, 3 runs (128 atoms): 324 to 1,246 s each on 32 vCPUs (AMD EPYC, Intel Xeon).", "r²SCAN relaxation and search for lower states of the perfect supercell, in the DFT code (128 atoms): 123 s on 32 vCPUs (AMD EPYC).", "r²SCAN relaxation and search for lower states, in the DFT code (128 atoms): 767 s on 32 vCPUs (AMD EPYC).", "RPBE relaxation and search for lower states of the perfect supercell, in the DFT code (128 atoms): 76 s on 32 vCPUs (AMD EPYC).", "RPBE relaxation and search for lower states, in the DFT code (128 atoms): 174 s on 32 vCPUs (AMD EPYC)."]}